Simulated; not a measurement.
{"material": "amorphous Hf₆₀Y₄₀ oxide", "family": "amorphous high-κ oxides", "design": {"base": "Hf", "second": "Y", "second_percent": 40, "third": null, "third_percent": 0, "fourth": null, "fourth_percent": 0, "nitrogen": 0}, "nominal_atomic_percent": {"Hf": 21.43, "O": 64.29, "Y": 14.29}, "method": "One cell of this glass, which learned potentials quenched from the melt and DFT then relaxed. One cell's values scatter about the glass's. Springs kept the hot anions from pairing. So fast a quench leaves more disorder than a real glass has, and the composition may really crystallise or unmix. VASP then calculated the cells in r²SCAN+rVV10 at one k-point, without spin. A cell counts as relaxed if no force is over 0.15 eV/Å. A learned potential proposes how the ions follow a strain or a field, and directions in which it slides are pinned. That can leave one cell's modulus a fifth too high. The moduli are Voigt's averages, an upper bound. Neighbours are counted within 1.32 times the cation's usual distance to its three nearest anions, and their means are over the cations. The mean bond length averages each kind of bond's median. The formation energy is from the elements' crystals and molecules, whose runs had their own cutoff and k-meshes, with no correction. The electrons' responses are plain r²SCAN's. The spectrum is of independent electrons on a finer mesh, with the empty bands raised by HSE06's shift. Tauc's line is fitted where α is 30,000 to 200,000 per cm, and no gap is given where it ends well below the cells' lowest transitions. The index is at 633 nm, from ε∞ in a finite field, with that spectrum's dispersion.", "check_against_measurements": {"summary": "Against measurements on dense films and bulk glasses of oxides and oxynitrides, this method's mean error, and its root-mean-square error in a change, were: density 1% low and 5% (45 cases); Young's modulus 18% low and 21% (29 cases); index 1% high and 3% (34 cases); dielectric constant κ 3% low and 37% (76 cases); Tauc gap 13% low and 23% (31 cases, and 1 with no value). Over amorphous materials of all sorts, they were 1% high and 2% for 50 bond lengths, and 1% high and 13% for 53 coordination numbers. No formation energy or thermal conductivity was compared.", "properties": {"density": {"bar": "met", "least_change_taken_as_resolved": "12%"}, "Young's modulus": {"bar": "missed, with an error in a change of 21% (23% among films), against a bar of 11% and 64% for predicting no change", "least_change_taken_as_resolved": "26%"}, "refractive index": {"bar": "missed, with an error in a change of 4.1% among films, against a bar of 3.5% and 19% for predicting no change", "least_change_taken_as_resolved": "7%"}, "dielectric constant κ": {"bar": "missed, with an error in a change of 37% (45% among films), against a bar of 15% and 90% for predicting no change", "least_change_taken_as_resolved": "57%"}, "Tauc gap": {"bar": "missed, with an error in a change of 23%, against a bar of 9% and 39% for predicting no change", "least_change_taken_as_resolved": "26%"}, "mean bond length": {"bar": "missed, with an error in a change of 2.7% among films, against a bar of 2% and 22% for predicting no change", "least_change_taken_as_resolved": "4%"}, "mean coordination number": {"bar": "missed, with an error in a change of 13% (15% among films), against a bar of 10% and 69% for predicting no change", "least_change_taken_as_resolved": "17%"}}}, "atoms_in_the_cell": {"Hf": 21, "O": 63, "Y": 14}, "density_g_per_cm3": 8.018, "youngs_modulus_gpa": 144.545, "mean_coordination": 6.6, "mean_bond_length_angstrom": 2.186, "formation_energy_ev_per_atom": -3.823, "bulk_modulus_gpa": 131.956, "shear_modulus_gpa": 54.859, "failures": [], "structure_from_the_learned_potential": {"cubic_cell_side_angstrom": 10.783, "positions_angstrom": {"Hf": [[9.57, 1.916, 1.67], [8.446, 6.829, 9.766], [9.526, 6.913, 2.389], [10.468, 2.134, 5.223], [7.778, 2.335, 6.807], [3.063, 1.51, 0.01], [6.167, 7.99, 2.393], [1.905, 7.497, 9.077], [5.641, 8.466, 7.431], [1.372, 7.735, 5.845], [3.913, 9.405, 4.599], [6.635, 5.165, 7.646], [4.423, 9.265, 10.507], [4.888, 6.157, 9.975], [3.784, 4.079, 2.023], [10.687, 2.033, 8.791], [2.069, 1.441, 2.982], [0.949, 4.701, 3.644], [10.374, 5.014, 7.421], [5.53, 0.549, 2.07], [7.63, 10.472, 10.249]], "O": [[9.036, 5.634, 3.821], [6.521, 7.201, 8.834], [6.659, 4.031, 5.943], [4.979, 7.502, 0.747], [9.146, 0.662, 6.096], [9.225, 0.19, 0.566], [6.439, 1.177, 0.334], [10.266, 2.728, 10.666], [8.052, 3.184, 1.654], [0.077, 8.485, 2.022], [5.139, 4.12, 3.523], [3.651, 4.338, 5.941], [2.512, 3.231, 3.728], [8.46, 8.434, 3.441], [1.936, 9.083, 4.105], [6.337, 1.664, 3.505], [1.854, 1.833, 9.256], [4.042, 7.89, 8.909], [2.221, 3.317, 0.892], [2.777, 5.6, 2.888], [1.126, 6.378, 7.344], [5.068, 4.745, 0.666], [5.842, 9.739, 3.561], [6.261, 1.189, 6.188], [3.642, 0.577, 4.002], [0.887, 0.716, 4.381], [4.425, 9.864, 6.525], [6.666, 3.101, 8.336], [3.556, 10.768, 9.377], [6.384, 9.581, 0.986], [0.254, 5.617, 1.822], [3.853, 10.54, 1.174], [0.056, 2.847, 3.052], [9.167, 0.603, 3.238], [10.206, 8.598, 5.751], [0.928, 3.965, 8.518], [4.427, 2.556, 9.752], [3.713, 1.81, 7.031], [6.522, 6.472, 3.644], [8.56, 2.753, 4.928], [0.041, 10.77, 8.871], [5.994, 6.74, 6.319], [5.928, 9.809, 9.076], [0.127, 7.678, 9.9], [3.378, 7.624, 5.702], [1.632, 8.908, 7.546], [9.454, 3.176, 7.565], [0.796, 6.663, 4.207], [8.133, 6.994, 0.979], [7.108, 5.213, 9.775], [7.35, 9.089, 6.426], [1.253, 0.678, 1.297], [9.802, 5.423, 9.398], [8.616, 8.876, 9.443], [4.249, 7.892, 3.213], [2.385, 8.591, 0.095], [8.569, 6.043, 7.181], [4.751, 5.109, 8.299], [2.696, 5.805, 9.975], [4.125, 2.06, 1.836], [0.247, 4.163, 5.501], [0.764, 1.695, 6.868], [8.009, 0.799, 8.573]], "Y": [[8.028, 7.193, 5.279], [3.074, 3.714, 7.941], [0.235, 9.705, 0.075], [4.605, 2.502, 5.08], [4.51, 5.936, 4.784], [2.178, 7.624, 2.282], [2.229, 0.238, 7.593], [7.471, 0.128, 4.63], [9.356, 9.776, 7.495], [6.551, 3.309, 10.613], [7.38, 4.046, 3.635], [5.342, 1.073, 8.277], [0.735, 4.637, 10.662], [10.461, 9.718, 3.811]]}}, "structure_relaxed_by_dft": {"cubic_cell_side_angstrom": 10.752, "positions_angstrom": {"Hf": [[9.631, 1.806, 1.697], [8.45, 6.804, 9.683], [9.473, 6.909, 2.361], [10.455, 2.079, 5.152], [7.754, 2.403, 6.712], [3.203, 1.584, 10.643], [6.136, 7.935, 2.341], [1.864, 7.437, 9.107], [5.472, 8.376, 7.365], [1.456, 7.753, 5.894], [3.964, 9.405, 4.59], [6.611, 5.178, 7.61], [4.331, 9.254, 10.463], [4.913, 6.111, 9.958], [3.801, 4.065, 2.0], [10.624, 2.016, 8.762], [2.093, 1.448, 2.856], [0.994, 4.682, 3.692], [10.361, 4.978, 7.425], [5.428, 0.516, 2.1], [7.482, 10.42, 10.207]], "O": [[9.084, 5.648, 3.839], [6.488, 7.191, 8.76], [6.66, 4.089, 5.868], [4.866, 7.46, 0.754], [9.078, 0.726, 6.13], [9.0, 0.119, 0.688], [6.188, 1.138, 0.228], [10.233, 2.647, 10.656], [8.082, 3.12, 1.616], [0.107, 8.399, 2.033], [5.155, 4.113, 3.472], [3.62, 4.371, 5.855], [2.564, 3.198, 3.701], [8.506, 8.451, 3.448], [2.007, 9.033, 4.165], [6.39, 1.624, 3.413], [1.813, 1.771, 9.266], [3.994, 7.84, 8.907], [2.167, 3.158, 0.962], [2.806, 5.573, 2.853], [1.17, 6.337, 7.359], [5.11, 4.665, 0.637], [5.857, 9.66, 3.548], [6.25, 1.237, 6.084], [3.755, 0.555, 3.826], [1.075, 0.74, 4.413], [4.419, 9.973, 6.513], [6.633, 3.136, 8.257], [3.599, 0.022, 9.294], [6.224, 9.549, 0.969], [0.296, 5.631, 1.869], [3.667, 10.558, 1.151], [0.1, 2.863, 3.062], [9.277, 0.687, 3.433], [10.282, 8.636, 5.759], [0.927, 3.93, 8.531], [4.412, 2.662, 9.575], [3.681, 1.853, 6.959], [6.565, 6.439, 3.576], [8.595, 2.845, 4.897], [10.7, 10.729, 8.873], [6.032, 6.716, 6.25], [5.862, 9.713, 9.013], [0.029, 7.56, 9.893], [3.554, 7.685, 5.847], [1.675, 8.879, 7.621], [9.375, 3.202, 7.611], [0.961, 6.605, 4.323], [8.061, 7.014, 0.955], [7.041, 5.232, 9.743], [7.275, 9.073, 6.385], [0.796, 0.541, 1.575], [9.744, 5.308, 9.432], [8.589, 8.87, 9.457], [4.248, 7.842, 3.234], [2.292, 8.594, 0.067], [8.592, 6.12, 7.26], [4.71, 5.183, 8.21], [2.68, 5.757, 10.042], [4.15, 2.081, 1.787], [0.282, 4.109, 5.54], [0.716, 1.687, 6.866], [7.873, 0.803, 8.574]], "Y": [[8.041, 7.188, 5.272], [3.056, 3.761, 7.853], [0.067, 9.631, 0.071], [4.572, 2.514, 5.014], [4.547, 5.935, 4.734], [2.19, 7.566, 2.246], [2.214, 0.266, 7.548], [7.474, 0.079, 4.615], [9.243, 9.761, 7.47], [6.654, 3.258, 10.557], [7.405, 4.043, 3.559], [5.358, 1.039, 8.146], [0.71, 4.571, 10.689], [10.579, 9.728, 3.762]]}}, "run_times": ["melt and quench on the learned potential PET-MAD-S 1.6 (with VASP's single points, to correct its pressure), 6 runs (98 atoms): 9,287 to 13,028 s each on 4 vCPUs (AMD EPYC).", "r²SCAN+rVV10 relaxation in VASP, 6 runs (98 atoms): 363 to 1,886 s each on 16 vCPUs (AMD EPYC).", "r²SCAN response to a field in VASP, 4 runs (98 atoms): 1,903 to 3,560 s each on 16 vCPUs (AMD EPYC).", "r²SCAN+rVV10 force constants in VASP, 4 runs (98 atoms): 875 to 1,167 s each on 16 vCPUs (AMD EPYC).", "r²SCAN+rVV10 elastic constants in VASP, 4 runs (98 atoms): 1,162 to 1,519 s each on 16 vCPUs (AMD EPYC).", "HSE06 levels in VASP, 4 runs (98 atoms): 261 to 388 s each on 16 vCPUs (AMD EPYC).", "r²SCAN optical spectrum in VASP, 4 runs (98 atoms): 696 to 901 s each on 16 vCPUs (AMD EPYC, Intel Xeon).", "r²SCAN+rVV10 elastic constants in VASP, with no result, 2 runs: 1,074 to 1,345 s each on 16 vCPUs (AMD EPYC)."]}